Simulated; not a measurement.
{"what": "The passage of one Sn atom through graphene with a six-atom hole (one ring).", "series": ["Metals through graphene with a six-atom hole (one ring) (the metal changes)", "Sn through openings in graphene (the opening changes)", "Sn through sheets with a six-atom hole (one ring) (the sheet changes)"], "method": "Plane-wave PAW DFT in our DFT code, with a smooth cutoff about 390 eV, Gaussian smearing of 0.05 eV, a dipole correction and a search for lower electronic states at each minimum and top. Structures, and every value that names no other method, are from r²SCAN+rVV10 on a shifted 2×2 k-mesh, at its own lattice constant. The values of HSE06+rVV10, rev-vdW-DF2, RPBE are single points at those structures, and not their own minima or saddles. HSE06's rVV10 has our DFT code's own fitted damping. RPBE has no dispersion. Each value under energies includes the change that r²SCAN+rVV10 gave on a shifted 4×4 k-mesh. The periodic cell is neutral, with one guest, and the sheet free-standing, with no substrate, metal film or field. Energies are static, with no zero-point or thermal terms, and with collinear spin and no spin–orbit coupling.", "search": "The learned potential PET-MAD-S 1.6 proposed the structures: it dropped the atom on up to ten spots of each face (or of one, where they're alike) and put it at 16 random places in the sheet, all within 3.4 Å of the defect's middle. The minima and tops given here were then relaxed in r²SCAN+rVV10, with every atom free and the cell fixed, the tops by a climbing elastic band. The atom was also dropped into the widest channel in r²SCAN+rVV10 itself. The path is the lowest over all those hops, which may be joined through copies by symmetry. Hops that looked far lower than the highest weren't climbed. No path was tried on which the atom stays behind in place of one of the sheet's, so a lower route may exist. The landings and the path were chosen on the coarser k-mesh. In choosing the deepest minimum, one more within 0.15 eV of the lowest was also compared on the finer one.", "lab_check": "The barriers are unchecked, as we found no measured one for a metal's passage through a known opening. Against related measurements, mostly on supported sheets or bulk crystals, r²SCAN+rVV10 missed two of our marks. Taking a top under the free atom's energy plus 0.3 eV as passable, it gave 4 of 5 reported outcomes (3 of them inferred with DFT's help), but not the only one that was blocked, Au at bilayer silica. For K on graphene it gave a binding 46% (0.46 eV) stronger, and a height just over 7% lower, than those on graphite, against marks of 25% and 7%. It met our marks on 6 bond lengths in graphene's holes (1.2% off on average; 4 are EXAFS fits of N-doped carbon powders) and on adatoms' sites and magnetism (5 of 6 right, but not Co's site).", "known_errors": "The search can miss a lower path or minimum. A second one, with other random starts and twice the effort, moved 5 of 58 random cases' barriers by over 0.1 eV: one down by 0.4 eV (53%), and four up by 8 to 14%. Another learned potential led DFT to a barrier over 0.1 eV lower in 2 of 27 (by 4 to 5%), and to such a deeper minimum in 1 of 28 (by 7% of its binding). Cells about twice as large moved 10 barriers by 0.05 eV on average (1.5% of their mean, but 45% of the smallest), and their binding energies by up to 7%, though the cases that depend most on the k-mesh weren't among them. In 4 cases VASP, on the same structures, differed by up to 0.02 eV in the barrier (at most 8%) and up to 0.13 eV in the binding energy (29% of that one).", "definitions": "A minimum counts if the guest has pulled none of the sheet's atoms from its place and lies within 4.2 Å of the defect's axis, or else only where no other was found. A landing is the lowest such one that an atom dropped from that side relaxed into, which can lie within the sheet, or at which the proposed paths stopped at over 0.5 Å from the middle on that side, if the way from there has the same top. A barrier is the path's top over that landing, so it leaves out the energy to get away again afterwards. The binding energy is the free atom's and the empty sheet's, less that of the deepest minimum that counts, which needn't lie on the path. A height is over the sheet's middle plane, as that lies about the atom. The solid metal is β-Sn.", "empty_sheet": {"cell": "C66", "unstrained_lattice_constant_A": 2.455, "faces_are_alike": true, "widest_straight_channel_radius_to_the_nuclei_A": 2.92, "buckling_A": 0.0, "cell_moment_muB": {"r²SCAN+rVV10": 0.0, "HSE06+rVV10": 0.0, "rev-vdW-DF2": 0.0, "RPBE": 0.0}, "work_function_of_the_upper_face_eV": 4.36, "about": "This is the lowest form that was found from starts near the plain cut. One whose atoms have hopped to other sites could be lower.", "largest_move_as_the_opening_relaxed_A": 0.09}, "free_atom_moment_muB": {"r²SCAN+rVV10": 2.0, "HSE06+rVV10": 2.0, "rev-vdW-DF2": 2.0, "RPBE": 2.0}, "outcome": "From above the atom relaxes as far as it does from below, so no barrier was found on the way in. What holds it back is the depth of its minimum. In r²SCAN+rVV10 the opening holds the atom 5.5 eV more tightly than the perfect sheet does, so getting away costs more than passing.", "energies": {"barrier_from_above_eV": {"r²SCAN+rVV10": 0.0}, "binding_energy_eV": {"r²SCAN+rVV10": 5.97, "HSE06+rVV10": 6.25, "rev-vdW-DF2": 6.38, "RPBE": 5.55}, "deepest_minimum_over_the_solid_metal_eV": {"r²SCAN+rVV10": -2.58}, "deepest_minimum_over_an_adatom_on_the_perfect_sheet_eV": {"r²SCAN+rVV10": -5.5, "HSE06+rVV10": -5.79, "rev-vdW-DF2": -5.91, "RPBE": -5.58}}, "agreement": {"binding_energy": "The 4 functionals span 0.83 eV (14% of r²SCAN+rVV10's value), and agree on the sign."}, "landing_from_above": {"height_A": 0.01, "nearest_neighbours_A": {"C": [2.21, 2.21]}, "guest_hirshfeld_moment_muB": 0.0, "guest_bader_charge_e": 1.09, "largest_move_of_a_sheet_atom_A": 0.08, "cell_moment_muB": {"r²SCAN+rVV10": 0.0, "HSE06+rVV10": 0.0, "rev-vdW-DF2": 0.0, "RPBE": 0.0}, "work_function_of_the_upper_face_eV": 4.45}, "structures": {"about": "Cartesian positions in Å, from r²SCAN+rVV10, of the guest and of 24 of the sheet's atoms about its way.", "cell": [[14.728, 0.0, 0.0], [-7.364, 12.755, 0.0], [0.0, 0.0, 14.0]], "empty": ["C -1.22 3.55 0.00", "C 0.00 2.92 0.00", "C -1.23 4.97 0.00", "C 2.46 -2.83 0.00", "C 2.53 -1.46 0.00", "C 2.53 1.46 0.00", "C 3.68 0.71 0.00", "C 1.22 3.55 0.00", "C 2.46 2.83 0.00", "C 3.68 -0.71 0.00", "C -3.69 -3.55 0.00", "C -4.92 -1.42 0.00", "C -4.92 1.42 0.00", "C -3.68 0.71 0.00", "C -1.23 -4.97 0.00", "C -2.46 -2.83 0.00", "C -1.22 -3.55 0.00", "C -3.68 -0.71 0.00", "C -2.53 -1.46 0.00", "C -2.53 1.46 0.00", "C -3.69 3.55 0.00", "C -2.46 2.83 0.00", "C 0.00 -2.92 0.00", "C 1.22 -3.55 0.00"], "landing_from_above": ["Sn -0.77 0.00 0.01", "C -1.22 3.53 0.01", "C 0.00 2.90 0.01", "C -1.23 4.95 0.01", "C 2.46 -2.83 0.01", "C 2.53 -1.46 0.01", "C 2.53 1.46 0.01", "C 3.68 0.72 0.01", "C 1.22 3.54 0.01", "C 2.46 2.83 0.01", "C 3.68 -0.72 0.01", "C -3.69 -3.53 -0.01", "C -4.92 -1.42 -0.02", "C -4.92 1.42 -0.02", "C -3.70 0.72 -0.02", "C -1.23 -4.95 0.01", "C -2.47 -2.79 -0.01", "C -1.22 -3.53 0.00", "C -3.70 -0.72 -0.02", "C -2.48 -1.40 -0.01", "C -2.48 1.40 -0.01", "C -3.68 3.53 -0.01", "C -2.47 2.79 -0.01", "C 0.00 -2.90 0.01", "C 1.22 -3.54 0.01"]}, "run_times": ["relaxation with r²SCAN+rVV10 in our DFT code (2 atoms): 4 s on 8 vCPUs (AMD EPYC).", "starting structures, relaxed by the learned potential PET-MAD-S 1.6 (66 atoms): 50 s on 4 vCPUs (AMD EPYC).", "r²SCAN+rVV10 relaxations in our DFT code, with searches for lower electronic states, 22 runs (66 to 67 atoms): 91 to 325 s each on 16 vCPUs (AMD EPYC, Intel Xeon).", "a search for resting places and paths, by the learned potential PET-MAD-S 1.6 (67 atoms): 78 s on 8 vCPUs (AMD EPYC).", "single points in our DFT code, with searches for lower electronic states, by r²SCAN+rVV10, rev-vdW-DF2, RPBE, 4 runs (1 to 67 atoms): 168 to 708 s each on 16 vCPUs (AMD EPYC, AMD EPYC 9755).", "HSE06+rVV10 single point in our DFT code, started from r²SCAN+rVV10's, with searches for lower electronic states, 2 runs (66 to 67 atoms): 25 to 26 s each on one H200.", "HSE06+rVV10 single point in our DFT code, started from r²SCAN+rVV10's, with searches for lower electronic states (1 atoms): 22 s on one H100.", "r²SCAN+rVV10 relaxation of the solid metal in our DFT code (2 atoms): 16 s on 8 vCPUs (AMD EPYC)."]}